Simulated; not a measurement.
{"formula": "PdCrO2", "space_group": "R-3m", "property": "pair of antisites", "of": {"defect": "Cr and Pd on each other's sites", "charge": 0}, "method": {"name": "r²SCAN+U (U = 1 eV on Cr) supercell, relaxed in a fixed cell", "program": "dft", "known_error": "It wasn't checked against measurement; in our tests larger cells changed it by up to 0.52 eV, and may change it by more where the two atoms aren't neighbours or leave their sites."}, "notes": ["Two nearby atoms of unlike elements, from among Cr and Pd, were exchanged in an antiferromagnetic supercell of 96 atoms that repeats every 10.8 Å, and all atoms were relaxed in the fixed cell.", "The remaining notes are on the crystal's structure and ground state.", "A non-collinear magnetic order, of which none was calculated, may be lower.", "r²SCAN+U can choose the wrong magnetic order, or give one to a crystal that really has none."], "caution": "Some of these results are doubtful; see the notes after them.", "structure": {"cell": {"a": 2.929, "c": 18.145}, "sites": [["Pd", "3a", 0, 0, 0], ["Cr", "3b", 0, 0, 0.5], ["O", "6c", 0, 0, 0.1106]], "relaxed_in": "r²SCAN+U (U = 1 eV on Cr)", "starting_structure": "a calculated one from the Materials Project"}, "values": {"energy_to_exchange_two_nearby_atoms_eV": 3.73}, "ground_state": {"method": "r²SCAN+U", "program": "dft", "energy_above_hull_meV_per_atom": 0, "magnetic_order": "antiferromagnetic"}, "notes_on_the_results": {"notes": ["The pair is Cr–Pd (3.46 Å), whose exchange takes 3.73 eV.", "The mean distance to the atoms that were nearest to each site goes from 1.97 to 2.02 Å with Pd on Cr's site (6 O) and from 2.01 to 1.97 Å with Cr on Pd's site (2 O).", "The exchanged atoms' moments: Cr +2.9 μB, against +2.4 on its own site. Each is counted in a sphere whose size follows the atom's shortest bond, so part of a change can come from that. It has a net moment of 0.64 μB.", "With a U, electrons can settle in several states. Those beside the swap weren't fully searched, and no start moved an electron between atoms, so a lower state may have been missed.", "A learned potential (PET-OMat) gave DFT its first guess, and found no other low minimum by pushing the atoms around this pair, leaving aside any in which it goes back.", "The remaining notes are on the crystal's structure and ground state.", "In its magnetic order, a distortion strains the crystal by up to 0.4% and shifts atoms by up to 0.02 Å, which is averaged out in the structure that is given.", "The crystal comes out as a metal with its U, which suits insulators: a U favours moments, and an order of charges or orbitals that would open a gap can be missed."]}, "run_times": {"this_property": ["The learned potential PET-OMat, relaxations of a supercell with an antisite pair (96 atoms, 1 defect position): 51 s on 16 vCPUs (AMD EPYC).", "r²SCAN+U relaxation in a fixed cell, 2 runs (96 atoms, 16 k-points, spin-polarised, 4 steps): 3.8 to 4.0 min each on 16 vCPUs (AMD EPYC).", "r²SCAN+U single point, 4 runs (spin-polarised): from 1.8 min (96 atoms, 16 k-points) to 2.0 min (16 atoms, 864 k-points) on 16 vCPUs (AMD EPYC), summing to 7.6 min.", "r²SCAN+U single point (16 atoms, 96 k-points, spin-polarised): 26 s on 4 vCPUs (AMD EPYC).", "r²SCAN+U single point (96 atoms, 144 k-points, spin-polarised): 11 min on 32 vCPUs (AMD EPYC).", "Together these used 10 vCPU-hours.", "Its runs, timed or not, include those on the perfect crystal."]}}